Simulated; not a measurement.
{"formula": "Ba2GeS4", "space_group": "Pnma", "property": "point defect", "of": {"defect": "S vacancy", "site_is_one_of": [["S", "4c", 0.0161, 0.25, 0.9048], ["S", "4c", 0.1877, 0.25, 0.4062], ["S", "8d", 0.1743, 0.5131, 0.6471]]}, "method": {"name": "HSE06 supercell at one k-point, with the atoms held where r²SCAN+rVV10 left them after a search in PBEsol, and corrected for its size", "program": "VASP 6.6.1, with our DFT code for the band gap and the permittivities, and pydefect 0.10.1 for the correction", "known_error": "Seven anion vacancies' levels were 0.5 eV from measured ones on average."}, "notes": ["Charges from +2 to 0 were calculated, in a supercell of 56 atoms whose images lie 11.3 Å apart. There, at one mean-value k-point, away from Γ, VASP relaxed seven defect structures with PBEsol, and then, with r²SCAN+rVV10, the best at each charge that the defect held. A relaxation stops, often at its first step in the second functional, once it is predicted to gain under 4 meV more in the first or 8 meV in the second, and that gain is counted. One that runs out of steps may have up to 50 meV left. The size correction (after Kumagai and Oba) uses a static permittivity of 13 to 21 by axis.", "The remaining notes are on the crystal's structure and ground state.", "A real form can lie above another if it is made at high pressure or temperature. DFT can also misrank two forms, as r²SCAN puts rutile above anatase, and hcp Co above bcc.", "The gap in r²SCAN+rVV10 is typically 20 to 30% too narrow, by our tests."], "caution": "Some of these results are doubtful; see the notes after them.", "values": {"host_band_gap_eV": 3.37, "stable_charges": [2, 1, 0], "further_charges_may_be_stable": true, "transition_levels": [{"charges": "+2/+1", "above_valence_band_eV": 1.3, "below_conduction_band_eV": 2.06}, {"charges": "+1/0", "above_valence_band_eV": 1.34, "below_conduction_band_eV": 2.03}]}, "structure": {"cell": {"a": 8.963, "b": 6.831, "c": 12.279}, "sites": [["Ba", "4c", 0.0186, 0.25, 0.1704], ["Ba", "4c", 0.3738, 0.25, 0.9179], ["Ge", "4c", 0.2725, 0.25, 0.5754], ["S", "4c", 0.0161, 0.25, 0.9048], ["S", "4c", 0.1877, 0.25, 0.4062], ["S", "8d", 0.1743, 0.5131, 0.6471]], "relaxed_in": "r²SCAN+rVV10", "starting_structure": "a measured one from the Crystallography Open Database"}, "ground_state": {"method": "r²SCAN+rVV10", "program": "our DFT code", "energy_above_hull_meV_per_atom": 15, "magnetic_order": "none"}, "notes_on_the_results": {"notes": ["The perfect crystal gains by a distortion that a defect or a carrier set off in another calculation, so it is probably unstable at 0 K, and these numbers are for the undistorted form.", "From another starting structure this defect rearranged the whole cell, so a lower form exists, its energies are upper limits, and its levels may be wrong.", "VASP then ran HSE06 on three of the defect's structures and on the perfect cell, with the atoms held. Those are the states that were stable in r²SCAN or might become so, and the hybrid hasn't tested any other charge. The valence-band top is the perfect cell's highest level, moved by r²SCAN's step from its k-point to the true top, and the gap of 3.4 eV is HSE06's by our DFT code.", "As the Fermi level rises through the gap, the defect's charge goes from +2 to +1, then 0. (+2/+1) lies 1.30 eV above the valence-band top and 2.06 eV below the conduction-band bottom. (+1/0) lies 1.34 eV above the valence-band top and 2.03 eV below the conduction-band bottom. No negative state was found to be stable in the gap.", "Counting from the valence-band top, the study from r²SCAN+rVV10's energies, in the same gap, has (+2/+1) at 1.18 eV; (+1/0) at 1.26 eV.", "At a charge of +2, its nearest Ge (at first 2.21 Å away) moves about 0.35 Å outwards. At a charge of +1, with one unpaired electron and 61% of the atoms' spin on one Ge and one S, its nearest Ge (at first 2.21 Å away) moves about 0.2 Å inwards. At a charge of 0, its nearest Ge (at first 2.21 Å away) moves about 0.55 Å inwards.", "It didn't settle on every site, so a lower one may have been missed. No run was made at a negative charge, since the search stops where PBEsol shows no level of the defect's own for more electrons, so such a state isn't ruled out.", "The charge +1 is stable by only 0.02 eV, which is within this method's error, so it may not be stable at all. HSE06 often makes so wide a gap too narrow, by a few tenths of an eV or, in the widest, by over 2 eV, so levels may lie further from one edge or both than is given, and one just inside the true gap may be missed.", "The remaining notes are on the crystal's structure and ground state.", "The crystal lies 15 meV per atom above another structure of this formula, one built by analogy with a form of Sr₂GeS₄, in space group P2_1/m."]}, "run_times": {"this_property": ["Our DFT code, r²SCAN single point (28 atoms, 18 k-points): 24 s on 4 vCPUs (AMD EPYC).", "Our DFT code, r²SCAN single point (28 atoms, 48 k-points): 8 s on 16 vCPUs (AMD EPYC).", "Our DFT code, r²SCAN single point with band energies, 2 runs (28 atoms, 18 k-points): 13 s (bands at 19 k-points) and 22 s (bands at 44 k-points) on 16 vCPUs (AMD EPYC).", "Our DFT code, HSE06 single point with band energies (28 atoms, 18 k-points, bands at 1 k-point): 3.6 min on 32 vCPUs (AMD EPYC).", "Our DFT code, r²SCAN single point with band energies (28 atoms, 32 k-points, bands at 4 k-points): 14 s on 16 vCPUs (AMD EPYC).", "Our DFT code, r²SCAN DFPT Γ-point phonons, permittivity and Born charges with their ground state (28 atoms, 24 k-points, further k-points of its own for the field's response): 3.8 min on 16 vCPUs (AMD EPYC).", "pydefect, finite-size charge corrections, 10 runs: 2 to 3 s each on 4 vCPUs (AMD EPYC), summing to 29 s.", "Its runs, timed or not, include those on the perfect crystal, and the semilocal search for the defect's structures."]}}